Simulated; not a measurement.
{"material": "amorphous As₄₀Te₃₃Se₂₇", "nominal_atomic_percent": {"As": 40.0, "Se": 27.0, "Te": 33.0}, "how_its_cells_were_made": "A learned potential (a NEP) cooled 6 melts of about 100 atoms (starting temperature 1200 K) at 0.7 K/ps, under 0.3 GPa, and another, PET-MAD, annealed them. VASP, in r²SCAN+rVV10 without spin, then relaxed each glass's atoms and volume at 0 K. The melts were cooled under a load, which was chosen to bring six trial glasses near their measured densities. So fast a quench leaves more disorder than a real glass has, and the composition may really crystallise or unmix.", "cell": "Number 3 of 6. One cell's values scatter about the glass's.", "atoms_in_the_cell": {"As": 40, "Se": 27, "Te": 33}, "structure": {"method": "A learned potential's quench, last relaxed in r²SCAN+rVV10 by our DFT code.", "cubic_cell_side_angstrom": 14.441, "positions_angstrom": {"As": [[6.49, 7.23, 10.94], [11.19, 2.8, 1.86], [5.91, 0.23, 11.42], [12.61, 11.35, 12.82], [1.45, 7.66, 12.02], [4.69, 11.29, 4.01], [9.19, 1.85, 0.76], [4.73, 12.11, 8.99], [7.65, 3.54, 1.69], [13.8, 11.91, 3.82], [6.76, 2.35, 8.43], [12.6, 13.14, 2.01], [3.61, 8.51, 0.59], [1.62, 12.89, 3.63], [11.27, 8.71, 9.12], [11.6, 7.75, 11.36], [12.09, 3.45, 12.76], [8.08, 11.82, 4.56], [10.75, 11.45, 1.84], [3.42, 5.46, 9.29], [5.7, 9.28, 6.97], [9.1, 4.58, 10.2], [2.6, 7.3, 6.35], [2.84, 2.05, 3.91], [1.62, 13.02, 6.7], [9.93, 13.15, 0.23], [1.51, 0.88, 7.55], [0.89, 5.43, 3.77], [9.84, 0.75, 9.52], [2.04, 13.78, 1.35], [7.1, 3.66, 5.36], [6.68, 9.8, 4.14], [8.82, 14.29, 2.15], [5.04, 5.82, 2.86], [11.73, 5.32, 4.62], [0.17, 1.91, 0.12], [2.78, 3.0, 12.18], [2.05, 10.41, 0.31], [14.19, 12.78, 9.66], [8.27, 7.38, 1.63]], "Se": [[7.06, 4.71, 8.9], [11.93, 1.95, 9.56], [7.32, 6.42, 3.61], [4.44, 2.0, 10.68], [3.65, 14.28, 6.98], [5.42, 5.98, 0.5], [4.97, 6.98, 6.55], [10.31, 7.96, 2.74], [5.22, 2.84, 6.63], [3.9, 0.54, 2.38], [10.06, 3.8, 3.77], [2.05, 7.38, 8.71], [3.8, 10.51, 6.14], [2.18, 4.97, 5.76], [3.66, 12.2, 0.48], [13.57, 3.81, 4.1], [14.16, 12.64, 13.89], [4.52, 12.68, 11.35], [6.11, 13.17, 4.62], [1.49, 11.51, 8.62], [6.32, 9.03, 12.54], [1.81, 0.97, 12.99], [12.43, 1.2, 13.62], [0.94, 0.4, 9.85], [6.63, 2.25, 3.48], [14.3, 4.11, 13.62], [5.26, 9.73, 9.3]], "Te": [[8.21, 5.82, 12.37], [7.65, 12.39, 13.57], [0.51, 0.79, 4.05], [7.02, 9.73, 1.58], [2.57, 10.05, 12.16], [4.14, 6.16, 11.73], [0.06, 9.57, 2.88], [9.57, 8.18, 5.34], [9.71, 10.79, 10.38], [10.89, 13.23, 11.08], [12.67, 13.12, 7.47], [8.84, 9.54, 12.91], [11.71, 9.65, 0.22], [10.92, 14.39, 3.78], [5.94, 0.3, 14.05], [1.5, 3.75, 9.93], [8.79, 2.05, 6.72], [13.23, 6.35, 7.9], [13.76, 9.32, 11.34], [1.41, 7.11, 0.15], [8.45, 11.33, 7.19], [7.13, 13.33, 8.5], [13.09, 5.73, 10.59], [11.12, 4.64, 7.13], [13.99, 8.65, 5.51], [2.27, 3.92, 2.09], [10.78, 4.85, 0.18], [8.82, 2.22, 11.44], [11.58, 10.0, 5.82], [12.64, 1.43, 7.16], [3.62, 8.08, 3.16], [5.71, 3.35, 14.39], [9.05, 7.61, 8.51]]}}, "density": {"method": "The volume that VASP's r²SCAN+rVV10 gave after the learned potential's quench.", "known_error": "It was about 4% under the measured density in 32 chalcogenide glasses and films.", "g_per_cm3": 5.15}, "thermal_conductivity": {"method": "Calculated by the harmonic theory of Allen and Feldman, in r²SCAN+rVV10 without spin, by our plane-wave PAW DFT code. That relaxed the cell's atoms again at its volume, to 0.003 eV/Å, and found its force constants by perturbation theory, at 300 eV and Γ. They were interpolated to 4×4×4 wavevectors, with the long-ranged forces of the Born charges. A mode's diffusivity sums its couplings to the others by the heat flux, and we gave that sum's delta function a Gaussian's standard deviation of 0.33 meV, which is four spacings of the lower half of the modes. The modes have Bose–Einstein statistics, and the structure is frozen at every temperature. Anharmonicity, the long free paths of sound waves, any electrons' heat and a film's interfaces are left out.", "known_error": "It usually reads low, and it failed its check on changes. For about 35 chalcogenide glasses and films at room temperature, it gave a median of about 0.75 of the measured value, and 0.6 to 1.15 for eight in ten. Most bulk selenides read about 0.7, as did Ge₂Sb₂Te₅, the best-measured film, while one laboratory's films and two Te-rich glasses mostly read high. It followed the changes among bulk Ge–Ga–Se glasses, but among like tellurides it did worse than assuming none. Other temperatures are unchecked, and many such glasses soften or crystallise below 600 K.", "at_300_k_w_per_m_k": 0.155, "along_x_y_and_z_at_300_k_w_per_m_k": [0.143, 0.169, 0.152], "by_temperature_w_per_m_k": {"100 K": 0.143, "150 K": 0.15, "200 K": 0.153, "250 K": 0.154, "300 K": 0.155, "400 K": 0.155, "500 K": 0.156, "600 K": 0.156}}, "dielectric_response": {"method": "Perturbation theory in r²SCAN+rVV10 by our DFT code, on one shifted k-point, with the ions' part from the harmonic modes at Γ. One soft mode can dominate that part in a cell.", "known_error": "These weren't checked against measurements, and defect levels in a quenched cell's gap can inflate them. In 99 chalcogenide cells the electronic constant was a median 6% above that of a method in VASP, and the static one 9%. In this cell, the program warned that the k-points may be too few for this response.", "electronic_dielectric_constant": 14.7, "static_dielectric_constant": 25.9, "mean_born_charges_e": {"As": 1.49, "Se": -1.54, "Te": -0.54}}, "run_times": ["r²SCAN+rVV10 relaxation, perturbation theory with a field and Allen–Feldman sums in our DFT code (100 atoms): 954 s on 16 vCPUs (AMD EPYC)."]}